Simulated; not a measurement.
{"formula": "HfTeS4", "space_group": "P2/m", "property": "refractive index and optical absorption", "method": {"name": "r²SCAN+rVV10 by independent particles, moved to HSE06's gap, without excitons, local fields, phonons or spin–orbit coupling", "program": "dft", "known_error": "In our tests on 54 crystals with direct gaps over 1.2 eV, it missed the refractive index measured below the gap by 3% on average, while Abbe numbers were about a quarter too high, and absorption near the edge was often only half the measured."}, "notes": ["Local fields would lower the index and the absorption most for light polarised perpendicular to its layers. In our tests on four layered semiconductors, that index less the one within the layers was 0.2 to 0.6 too high, so a large birefringence may be half the real one, and a small one many times too small or of the wrong sign. If p, d or f levels of Te form a band edge, spin–orbit coupling mixes them, which can shrink the spread between polarisations.", "The onsets share the error of HSE06's gap. In our tests on 150 semiconductors to which it gave 1 to 4 eV, HSE06 missed the measured gap by 0.3 eV on average, and was up to about 1 eV too narrow in ionic ones.", "Coordinates of k are in the reciprocal axes of the conventional cell.", "The remaining notes are on the crystal's structure and ground state.", "The gap in r²SCAN+rVV10 is typically 20 to 30% too narrow, by our tests."], "caution": "Some of these results are doubtful; see the notes after them.", "values": {"refractive_index_at_long_wavelengths": 3.34, "electronic_permittivity": 11.3, "refractive_index_at_589_nm": 4.37, "refractive_index_at_589_nm_by_polarisation": {"perpendicular to the ab plane": 3.18, "along b": 4.63, "along a": 5.29}, "birefringence_at_long_wavelengths": 0.911, "birefringence_at_589_nm": 2.108, "abbe_number": null, "onset_of_direct_absorption_at_1_per_μm_eV": 1.73, "onset_above_band_gap_eV": 0.16, "onset_of_direct_absorption_at_10_per_μm_eV": 2.1, "direct_absorption_at_589_nm_per_μm": 10, "efficiency_of_an_ideal_solar_cell_0.5_μm_thick_by_direct_absorption_percent": 25.7}, "structure": {"cell": {"a": 6.539, "b": 3.701, "c": 5.867, "beta": 90.68}, "sites": [["Hf", "1a", 0, 0, 0], ["Te", "1e", 0.5, 0.5, 0], ["S", "2m", 0.3213, 0, 0.2512], ["S", "2n", 0.1575, 0.5, 0.7565]], "relaxed_in": "r²SCAN+rVV10", "starting_structure": "a calculated one from the Alexandria database"}, "ground_state": {"method": "r²SCAN+rVV10", "program": "dft", "energy_above_hull_meV_per_atom": 72, "magnetic_order": "none"}, "notes_on_the_results": {"notes": ["Every transition is moved up by 0.34 eV, which makes the least direct gap 1.61 eV, as in HSE06. The band gap in HSE06 is 1.57 eV, and without phonons nothing is absorbed between the two.", "The transition across r²SCAN+rVV10's least direct gap, at the zone-boundary point k = (0.5, 0, 0), is allowed: its Kane energy 2|p|²/m is 2.24 eV, as a mean over polarisations.", "Some polarisation reaches 1 per μm at 1.63 eV, and at 2.07 eV all of them do, a spread of 0.45 eV. The first polarisation lies at 6° from a and the last along b, 90° apart.", "Up to 9 eV, the mean ε₂, smoothed by 0.1 eV, has peaks of 17 at 2.6 eV, 15 at 4.1 eV and 6.9 at 6.9 eV.", "Light of 589 nm lies above the direct gap, so the index there is the real part of a complex one, which we haven't tested and which can change fast with the wavelength. The mean index rises by 0.3238 from 656 to 486 nm, for an Abbe number of 10.4, which doesn't count, since the crystal absorbs at or near those wavelengths.", "The mean indices, the absorption, its onsets and the efficiency are from n and k averaged over the three principal polarisations, whose permittivities are the eigenvalues of the complex tensor. The electronic permittivity is the mean of those eigenvalues in the static limit, and so needn't be the mean index squared. At 589 nm the three polarisations have indices of 3.19, 4.63 and 5.29, and coefficients 4πk/λ of 1.1, 1.3 and 28 per μm. The onsets that are given for single polarisations are for linear ones, which needn't be these. Where the polarisations differ much, a real film or powder can be far from their mean, depending on its grains' size and orientation.", "Sunlight (AM1.5G) offers 26.4 mA/cm² above the band gap of 1.57 eV, of which a film 500 nm thick on a mirror, with no reflection at its front, absorbs 21.9. With only the radiative loss of a perfect absorber with that gap, a film's efficiency would be 25.7%.", "Spin–orbit coupling, which is left out, narrows the least direct gap by 0.10 eV, and may move the onsets by as much."]}, "run_times": {"this_property": ["HSE06 single point with band energies (6 atoms, 96 k-points, bands at 6 k-points): 22 s on 16 vCPUs (AMD EPYC).", "r²SCAN+rVV10 single point with independent-particle optics (6 atoms, 120 k-points, 60-point k-mesh for the optics, 65 bands, k·p interpolation between the k-points): 31 s on 4 vCPUs (AMD EPYC).", "r²SCAN+rVV10 single point with independent-particle optics (6 atoms, 120 k-points, 1 k-point for the optics, 15 empty bands): 14 s on 4 vCPUs (AMD EPYC).", "Together these used 8.9 vCPU-minutes."]}}